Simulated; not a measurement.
{"formula": "La2SiO5", "space_group": "P2_1/c", "property": "spin–orbit splittings at the band edges", "method": {"name": "r²SCAN with spin–orbit coupling", "program": "dft", "known_error": "In our tests on 11 semiconductors with no atom heavier than tellurium, r²SCAN's split-off energies were typically 5% under the measured ones (in Carrier and Wei, arXiv:cond-mat/0403409), while its gaps are usually too narrow, and its spin splittings have had only one test against measurement (Sakano et al., arXiv:1205.3005)."}, "notes": ["The bands, and so the gap, were made self-consistent with spin–orbit coupling, with no atom moved.", "The crystal has an inversion, which with time reversal keeps every level twofold, so no band's spins are split.", "Coordinates of k are in the reciprocal axes of the conventional cell.", "The remaining notes are on the crystal's structure and ground state.", "The gap in r²SCAN is typically 20 to 30% too narrow, by our tests."], "caution": "The crystal's structure or ground state is in some doubt; see the notes after the results.", "values": {"r²SCAN_gap_without_the_coupling_eV": 5.11, "r²SCAN_gap_with_the_coupling_eV": 5.1, "valence_top_at": "zone-boundary point k = (0.5, 0, 0)", "conduction_bottom_at": "Γ", "valence_spin_splitting_meV": 0, "valence_spin_splitting_coefficient_α_eV_Å": 0, "conduction_spin_splitting_meV": 0, "conduction_spin_splitting_coefficient_α_eV_Å": 0}, "measured": ["Measured: optical gap 4.94 eV (undoped, indirect Tauc plot, diffuse reflectance).", "Measured: optical gap 4.94 eV (undoped, indirect-allowed Tauc plot, diffuse reflectance)."], "structure": {"cell": {"a": 9.306, "b": 7.591, "c": 7.023, "beta": 108.85}, "sites": [["La", "4e", 0.0106, 0.125, 0.233], ["La", "4e", 0.3895, 0.1566, 0.0946], ["Si", "4e", 0.299, 0.5756, 0.0421], ["O", "4e", 0.112, 0.1269, 0.9531], ["O", "4e", 0.1207, 0.6314, 0.9945], ["O", "4e", 0.2916, 0.0724, 0.3674], ["O", "4e", 0.3656, 0.0371, 0.7514], ["O", "4e", 0.4087, 0.7414, 0.053]], "relaxed_in": "r²SCAN", "starting_structure": "a calculated one from the Materials Project"}, "ground_state": {"method": "r²SCAN", "program": "dft", "energy_above_hull_meV_per_atom": 0, "magnetic_order": "none"}, "notes_on_the_results": {"notes": ["Without the coupling, neither edge is a threefold level that lies clear of the other bands, so no split-off energy is given.", "The remaining notes are on the crystal's structure and ground state.", "Learned potentials relaxed some other structures of this formula and put them higher, and DFT didn't calculate them, so one may still be lower."]}, "run_times": {"this_property": ["r²SCAN+SOC single point with band energies (32 atoms, 24 k-points, with a search for the band edges): 14 min on 16 vCPUs (AMD EPYC)."]}}